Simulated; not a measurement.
{"formula": "Sc4Pd3Au2", "space_group": "C2/m", "property": "optical response and colour of a metal", "method": {"name": "r²SCAN", "program": "dft", "known_error": "In our tests on 21 metals, its reflectance near 633 nm missed the measured one by 4 percentage points in the median, but by 19 to 28 in copper, TiN and AuAl₂, and in an earlier test by 38 in VN."}, "notes": ["The spectrum is that of independent particles, without local fields or spin–orbit coupling. The free electrons' damping isn't calculated, but taken as 0.1 eV. The transitions between bands are smeared by 0.1 eV, and their lifetimes, which would smooth peaks and dips, are left out.", "A reflectance is a flat surface's at normal incidence, and the colour is that of its mirror reflection in daylight. They and ε are means over polarisations. The film is free-standing and has that mean ε, and the sunlight is AM1.5G. The sphere is far smaller than the wavelength, and a value for a range is a mean over photon energy. The dip is the lowest clear local minimum from 390 to 750 nm, and its place is only rough.", "r²SCAN puts the filled d bands of Au too high, so any transitions from them begin too low, in a true metal by some tenths of an eV.", "The lowest plasmon is taken as the first energy at which ε₁ rises through zero with an ε₂ under 2, or under 5 if that zero is sharp. The strongest peak of energy loss can lie far higher. Over 8 eV ε₁ often grazes zero, so the plasmon can be many eV wide, and another zero could have counted. Its energy hasn't been tested against measurement."], "structure": {"cell": {"a": 8.703, "b": 4.394, "c": 8.622, "beta": 99.49}, "sites": [["Sc", "4i", 0.042, 0, 0.3408], ["Sc", "4i", 0.3497, 0, 0.115], ["Pd", "2a", 0, 0, 0], ["Pd", "4i", 0.3443, 0, 0.4436], ["Au", "4i", 0.3043, 0, 0.782]], "relaxed_in": "r²SCAN", "starting_structure": "a calculated one from the Alexandria database"}, "values": {"unscreened_plasma_energy_of_free_electrons_eV": 3.71, "least_unscreened_plasma_energy_over_polarisations_eV": 3.52, "polarisation_of_plasmon_and_onset": "none, as they are those of the mean ε", "lowest_plasmon_eV": 11.34, "interband_onset_eV": null, "reflectance_percent": {"450 nm": 36, "550 nm": 38, "633 nm": 47, "650 nm": 49}, "permittivity_at_633_nm": {"ε1": -2.2, "ε2": 9.6}, "dip_in_reflectance": {"wavelength_nm": 480, "reflectance_percent": 35}, "interband_ε2": {"0.5 eV": 95, "0.75 eV": 48, "1 eV": 25, "1.25 eV": 17, "1.5 eV": 15, "2 eV": 9.2, "3 eV": 11, "5 eV": 9.7}, "plasmonic_quality_−ε1/ε2_at_633_nm": 0.23, "colour_CIELAB": {"L*": 69, "a*": 7, "b*": 4, "C*": 7}, "sunlight_absorbed_by_an_opaque_piece_percent": 44, "daylight_through_a_10_nm_film_percent": 44, "width_of_hyperbolic_range_eV": 0.0, "absorption_of_a_small_sphere_in_water_um2_per_um3": {"400 to 700 nm": 20, "700 to 1350 nm": 7.6}, "mean_interband_ε2_from_800_to_2500_nm": 34}, "ground_state": {"method": "r²SCAN", "program": "dft", "energy_above_hull_meV_per_atom": 80, "magnetic_order": "none"}, "notes_on_the_results": {"notes": ["The free electrons' plasma energy is 3.71 eV (3.9 along b, 3.7 at 31° from c and 3.5 at 21° from a). The mean ε₁ first rises through zero at 2.14 eV, but with an ε₂ of 8.9 that is too damped to count as a plasmon. The lowest zero that is sharp, or has little loss, is the plasmon at 11.34 eV.", "Up to 8 eV, the mean ε₂ of the transitions between bands has a local peak of 11 at 3.7 eV. It is already over 1 at 0.3 eV, the lowest energy that is looked at, so no onset is given. A clear window, in which it stays under 1 just above the plasmon, is looked for only where the plasmon lies under 5 eV.", "At 633 nm, depending on the polarisation, the reflectance runs from 43 to 50%, a contrast of 7 points.", "Between 0.5 and 5 eV, a small sphere of it in water absorbs with its most prominent peak at 2.07 eV, where its cross-section for each volume is 22 μm² per μm³ and ε is −1.1 + 8.4i for the polarisation that absorbs most. By 5 eV that cross-section has risen further, to 52. The sphere's plasmon needs ε₁ near −3.5 and a small ε₂.", "From 4.57 eV to 5.27 eV, ε₁ is negative for one polarisation and positive for another, and that is the widest of several such stretches. But to count as hyperbolic it has to be larger in size than ε₂ in both, and no such range is 0.05 eV wide. Within that stretch it comes nearest at 4.62 eV, where ε is −0.63 + 12i at 29° from c and 0.59 + 12i along b."]}, "run_times": {"this_property": ["r²SCAN single point with independent-particle optics (9 atoms, 384 k-points, 192-point k-mesh for the optics, 152 bands, k·p interpolation between the k-points): 2.5 min on 4 vCPUs (Intel Xeon)."]}}